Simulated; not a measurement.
{"formula": "LaCo2B2C", "space_group": "I4/mmm", "property": "optical response and colour of a metal", "method": {"name": "r²SCAN", "program": "dft", "known_error": "In our tests on 21 metals, its reflectance near 633 nm missed the measured one by 4 percentage points in the median, but by 19 to 28 in copper, TiN and AuAl₂, and in an earlier test by 38 in VN."}, "notes": ["The spectrum is that of independent particles, without local fields or spin–orbit coupling. The free electrons' damping isn't calculated, but taken as 0.1 eV. The transitions between bands are smeared by 0.1 eV, and their lifetimes, which would smooth peaks and dips, are left out.", "A reflectance is a flat surface's at normal incidence, and the colour is that of its mirror reflection in daylight. They and ε are means over polarisations. The film is free-standing and has that mean ε, and the sunlight is AM1.5G. The sphere is far smaller than the wavelength, and a value for a range is a mean over photon energy.", "These are the figures of the magnetic order that is given, and can change much with that order. The plasma energy and colour can be far off if the moments are false. r²SCAN misplaces the f levels of La, so the transitions from or to them are unreliable.", "The lowest plasmon is taken as the first energy at which ε₁ rises through zero with an ε₂ under 2, or under 5 if that zero is sharp. The strongest peak of energy loss can lie far higher. Over 8 eV ε₁ often grazes zero, so the plasmon can be many eV wide, and another zero could have counted. Its energy hasn't been tested against measurement.", "The remaining notes are on the crystal's structure and ground state.", "r²SCAN puts the magnetic metals Cr, Fe and Co too low in energy beside many of their compounds, so one that has been made can seem unstable, most of all where that element is among its competing phases.", "r²SCAN can give a metal moments that are too large, or that the real one lacks, and can choose the wrong order."], "values": {"unscreened_plasma_energy_of_free_electrons_eV": 3.16, "least_unscreened_plasma_energy_over_polarisations_eV": 2.24, "polarisation_of_plasmon_and_onset": "across c", "lowest_plasmon_eV": 15.27, "interband_onset_eV": null, "reflectance_percent": {"450 nm": 52, "550 nm": 57, "633 nm": 56, "650 nm": 56}, "permittivity_at_633_nm": {"ε1": -0.97, "ε2": 24}, "interband_ε2": {"0.5 eV": 16, "0.75 eV": 29, "1 eV": 31, "1.25 eV": 31, "1.5 eV": 31, "2 eV": 24, "3 eV": 9.5, "5 eV": 6.5}, "plasmonic_quality_−ε1/ε2_at_633_nm": 0.04, "colour_CIELAB": {"L*": 80, "a*": -2, "b*": 4, "C*": 5}, "sunlight_absorbed_by_an_opaque_piece_percent": 44, "daylight_through_a_10_nm_film_percent": 21, "width_of_hyperbolic_range_eV": 0.02, "absorption_of_a_small_sphere_in_water_um2_per_um3": {"400 to 700 nm": 17, "700 to 1350 nm": 4.5}, "mean_interband_ε2_from_800_to_2500_nm": 29}, "structure": {"cell": {"a": 3.698, "c": 10.302}, "sites": [["La", "2a", 0, 0, 0], ["Co", "4d", 0, 0.5, 0.25], ["B", "4e", 0, 0, 0.354], ["C", "2b", 0, 0, 0.5]], "relaxed_in": "r²SCAN", "starting_structure": "a calculated one from the Alexandria database"}, "ground_state": {"method": "r²SCAN", "program": "dft", "energy_above_hull_meV_per_atom": 111, "magnetic_order": "antiferromagnetic"}, "notes_on_the_results": {"notes": ["The free electrons' plasma energy is 3.16 eV (3.5 across c and 2.2 along c). The plasmon is given for light polarised across c, where the crystal conducts best. That polarisation's ε₁ first rises through zero at 0.62 eV, but with an ε₂ of 30 that is too damped to count as a plasmon. The lowest zero that is sharp, or has little loss, is the plasmon at 15.27 eV.", "Up to 8 eV, the mean ε₂ of the transitions between bands has local peaks of 32 at 1.1 eV and 7.1 at 7.1 eV. For light polarised across c, the ε₂ of the transitions between bands is already over 1 at 0.3 eV, the lowest energy that is looked at, so no onset is given. A clear window, in which it stays under 1 just above the plasmon, is looked for only where the plasmon lies under 5 eV.", "At 633 nm, by axis, ε is 1.1 + 18i across c and −5.1 + 38i along c. Depending on the polarisation, it reflects 50% across c and 66% along c, a contrast of 15 points by the unrounded values.", "Between 0.5 and 5 eV, a small sphere of it in water absorbs with its most prominent peak at 4.20 eV, where its cross-section for each volume is 68 μm² per μm³ and ε is −3.0 + 3.6i for the polarisation that absorbs most. The sphere's plasmon needs ε₁ near −3.5 and a small ε₂.", "From 3.48 eV to 4.54 eV, ε₁ is negative for one polarisation and positive for another, and that is the widest of several such stretches. But to count as hyperbolic it has to be larger in size than ε₂ in both, and no such range is 0.05 eV wide. Within that stretch it comes nearest at 4.37 eV, where ε is 2.3 + 5.6i across c and −1.4 + 3.4i along c."]}, "run_times": {"this_property": ["r²SCAN single point with independent-particle optics (12 atoms, 600 k-points, 300-point k-mesh for the optics, 146 bands, k·p interpolation between the k-points, spin-polarised): 56 s on 16 vCPUs (Intel Xeon)."]}}